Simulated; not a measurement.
{"material": "amorphous SiO₂/largely crystalline HfO₂ with an oxide layer of 50% Ce and 50% Mg", "family": "dipole layers between amorphous silica and largely crystalline hafnia", "design": {"dopant": "Ce", "codopant": "Mg", "share": 50}, "added_cations_1e14_per_cm2": {"Ce": 3.63, "Mg": 3.63}, "method": "Learned potentials made this structure. NEP89 quenched the two films, and PET-MAD relaxed them, and then, with every mass set to 25 u, melted the middle of the stack at 5000 K, held it at 3200 K for 4.5 ps, cooled it to 1400 K in 9 ps and then to 100 K, and relaxed it. r²SCAN at 500 eV (PAW, Γ point, dipole correction) then relaxed it for up to 12 steps, towards 0.12 eV/Å. Atoms tagged 0 stayed where the potentials put them, and those tagged 2 moved as one body. The undoped stacks' and crystalline oxides' values were calculated beforehand in the DFT code, with the same PAW files. A threshold shift is the vacuum step of a blank, which is the same stack with a layer of HfO₂, less this stack's.", "check_against_measurements": "This method missed its check: for six elements, differences between mean shifts were 0.32 V off, where 0.25 was allowed and predicting no change gives 0.44. That supports a large change's direction, and not its size. The other quantities are unchecked. No measured shift was compared for Ce.", "limits": "There is no silicon channel, gate metal or fixed charge, and the layer was put at the interface by hand. The potentials have no explicit long-range electrostatics. PET-MAD's energies favour large dipoles more than r²SCAN's do, so it probably exaggerates differences between layers. The slab's free faces can set its gap. The melt's height is fixed by an assumed volume for each oxide, which the added thickness mostly repeats.", "note": "This is one small glass. Its step scatters from glass to glass by 0.6 to 1.2 V, depending on the layer, so only the mean of many is a prediction. A state's shares are as the DFT code divides it among the atoms, and another division would give other shares.", "zero_of_the_shifts": "The blank only adds HfO₂ to HfO₂, which should shift nothing, yet its vacuum step lies 0.26 ± 0.05 V from that of the stack with no layer, for an unknown cause. So the zero of these shifts is unsure by about that much, and those from the blank were mostly more negative than the measured ones.", "threshold_shift_of_all_cells_V": {"mean": -0.422, "standard_error": 0.064, "cells": 125, "mean_from_the_stack_with_no_layer": -0.147}, "r2SCAN": {"vacuum_step_hafnia_less_silica_eV": -1.204, "slab_gap_eV": 1.356, "highest_filled_state_shares": {"Si": 0.0, "O": 0.95, "Hf": 0.04, "Mg": 0.0, "Ce": 0.0}, "lowest_empty_state_shares": {"Si": 0.0, "O": 0.03, "Hf": 0.0, "Mg": 0.0, "Ce": 0.97}, "threshold_shift_V": -0.878, "largest_force_left_eV_per_angstrom": 0.052, "dopants": {"Ce": {"effective_coordination_number": 4.37, "oxygen_bond_angstrom": 2.186, "share_of_its_oxygens_on_Si": 0.21, "share_of_its_oxygens_on_Hf": 0.84}, "Mg": {"effective_coordination_number": 4.1, "oxygen_bond_angstrom": 2.008, "share_of_its_oxygens_on_Si": 0.69, "share_of_its_oxygens_on_Hf": 0.38}}, "Si_O_Si_bridges": 42, "oxygens_on_one_Si": 12, "O_O_bonds": 0}, "structure_from_the_learned_potentials": {"cell_angstrom": [10.5, 10.5, 29.0], "elements": "Si Si Si O O Si O Si O O O O O Si O Si O Si O O O Si O O Si O O O O O Si Si Si O Si Si O Si O O O O Si O Si O O O O O Si Si O O O Si Si O O O Si O O Si O O O O O O O O Hf O O O Hf O O O O O O O O O O O Hf Hf O O O O Hf O Hf Hf Hf Hf Hf O O O O Hf O Hf O Hf Hf O O O O Hf O O Hf O Hf Hf Hf O O Hf Hf O Hf Hf O O O O Hf O O O O O O O O O O Mg O O Mg O O O Ce Mg Ce O O O Ce O O Mg Ce O", "tags": "10000010011110101010001000001111110011000001101000111111111011110110100012221221221222211111122111212121121212221121112221122111221221211122122111111111111111111111", "positions_angstrom": [[7.457, 4.355, 13.103], [4.351, 6.326, 8.924], [2.448, 8.462, 8.075], [2.838, 4.144, 6.235], [7.627, 9.33, 5.378], [5.653, 1.527, 7.825], [5.174, 0.733, 9.12], [7.677, 0.293, 6.072], [6.146, 0.677, 6.505], [1.819, 0.393, 14.931], [0.363, 9.944, 17.956], [3.932, 6.132, 10.486], [6.37, 0.374, 12.133], [7.079, 5.138, 6.178], [9.06, 0.799, 12.468], [1.261, 4.443, 6.485], [1.451, 5.959, 10.047], [0.442, 7.311, 6.426], [4.108, 9.873, 11.073], [1.574, 8.473, 6.692], [0.241, 3.421, 5.684], [9.214, 2.897, 6.0], [2.332, 6.014, 12.569], [8.537, 1.519, 5.341], [8.112, 7.9, 6.008], [5.745, 7.101, 8.766], [7.882, 7.853, 7.629], [10.353, 6.924, 7.877], [2.399, 6.652, 17.523], [0.031, 10.022, 10.796], [0.608, 8.531, 10.796], [9.906, 0.976, 11.082], [8.943, 6.148, 10.879], [7.732, 6.862, 10.126], [7.291, 6.694, 8.618], [4.309, 4.074, 6.914], [5.941, 4.948, 13.21], [7.527, 1.164, 12.979], [3.362, 9.729, 8.423], [4.557, 2.524, 7.226], [8.149, 4.062, 5.616], [8.451, 0.153, 7.49], [8.473, 1.536, 8.358], [1.516, 8.524, 12.193], [3.79, 0.174, 9.682], [7.405, 5.312, 7.769], [1.466, 8.442, 9.425], [3.285, 7.091, 7.99], [7.002, 2.208, 8.428], [9.685, 7.836, 5.573], [5.24, 9.703, 12.305], [1.587, 7.265, 13.369], [9.579, 5.168, 9.749], [8.366, 5.235, 12.033], [9.688, 1.347, 16.208], [2.663, 1.691, 15.529], [2.187, 2.224, 11.211], [8.929, 1.32, 9.869], [0.546, 2.111, 11.185], [4.376, 4.826, 8.348], [2.584, 5.425, 11.069], [7.346, 2.759, 12.705], [2.617, 3.808, 11.111], [0.346, 5.665, 8.901], [0.984, 4.418, 8.105], [2.719, 1.368, 9.896], [4.359, 9.834, 13.666], [9.368, 2.627, 7.598], [2.801, 3.124, 14.773], [7.318, 6.586, 5.443], [1.026, 5.926, 5.847], [5.529, 4.662, 5.988], [1.633, 9.849, 19.508], [3.864, 6.427, 21.836], [6.351, 1.18, 23.595], [3.864, 9.926, 21.838], [6.548, 2.981, 19.525], [6.394, 6.427, 21.639], [1.146, 6.423, 21.66], [0.025, 4.629, 20.059], [6.35, 4.678, 23.593], [3.552, 1.173, 23.656], [5.193, 1.282, 19.929], [8.791, 8.175, 23.659], [1.106, 4.673, 23.616], [6.351, 8.183, 23.589], [9.12, 2.92, 21.844], [0.135, 4.985, 16.227], [9.288, 1.302, 18.3], [6.481, 6.312, 19.568], [0.012, 1.164, 19.988], [7.807, 4.767, 19.552], [5.326, 4.636, 20.116], [6.393, 9.934, 21.635], [2.403, 6.424, 23.239], [7.815, 1.262, 19.747], [1.332, 6.348, 19.483], [4.003, 7.769, 18.038], [10.238, 1.172, 22.139], [6.076, 4.435, 16.631], [7.644, 9.925, 23.223], [2.549, 7.991, 19.66], [1.148, 9.925, 21.658], [4.696, 8.253, 16.212], [10.217, 6.44, 18.29], [2.402, 2.922, 23.239], [2.393, 2.248, 17.088], [10.235, 4.672, 22.141], [7.331, 7.103, 14.711], [7.644, 6.424, 23.226], [2.403, 9.924, 23.24], [9.12, 9.923, 21.842], [2.567, 1.259, 19.585], [2.297, 4.543, 18.898], [6.395, 2.923, 21.636], [1.343, 2.893, 19.592], [2.776, 1.53, 12.491], [5.374, 6.174, 17.925], [7.643, 2.921, 23.225], [3.551, 8.174, 23.655], [4.982, 4.676, 22.12], [9.176, 6.16, 15.215], [9.285, 4.576, 18.135], [1.148, 2.918, 21.657], [3.866, 2.925, 21.84], [9.499, 8.35, 18.204], [4.046, 1.246, 18.1], [3.253, 9.803, 18.03], [4.981, 8.178, 22.117], [4.983, 1.176, 22.119], [4.098, 0.951, 15.88], [1.107, 8.175, 23.616], [8.79, 4.671, 23.657], [0.135, 6.821, 13.899], [10.236, 8.174, 22.141], [5.202, 3.112, 17.937], [5.827, 0.334, 17.591], [9.533, 8.12, 16.144], [1.107, 1.176, 23.616], [8.793, 1.171, 23.658], [0.029, 2.959, 18.098], [9.121, 6.424, 21.847], [3.55, 4.676, 23.654], [5.225, 8.096, 19.82], [7.93, 2.914, 17.859], [3.417, 9.516, 15.47], [2.564, 7.936, 14.437], [4.488, 5.219, 15.58], [2.538, 10.22, 13.001], [5.827, 8.212, 12.39], [7.8, 7.869, 19.164], [9.992, 7.39, 11.112], [9.672, 10.168, 15.37], [6.106, 1.121, 15.763], [2.231, 4.691, 16.541], [8.359, 10.051, 17.721], [7.937, 5.453, 16.864], [8.374, 4.53, 14.407], [6.666, 9.957, 19.312], [7.518, 0.578, 14.496], [5.985, 3.008, 15.305], [4.598, 3.77, 14.131], [5.398, 7.187, 14.274], [0.063, 8.299, 19.996]]}, "structure_after_r2SCAN": {"cell_angstrom": [10.5, 10.5, 29.0], "elements": "Si Si Si O O Si O Si O O O O O Si O Si O Si O O O Si O O Si O O O O O Si Si Si O Si Si O Si O O O O Si O Si O O O O O Si Si O O O Si Si O O O Si O O Si O O O O O O O O Hf O O O Hf O O O O O O O O O O O Hf Hf O O O O Hf O Hf Hf Hf Hf Hf O O O O Hf O Hf O Hf Hf O O O O Hf O O Hf O Hf Hf Hf O O Hf Hf O Hf Hf O O O O Hf O O O O O O O O O O Mg O O Mg O O O Ce Mg Ce O O O Ce O O Mg Ce O", "tags": "10000010011110101010001000001111110011000001101000111111111011110110100012221221221222211111122111212121121212221121112221122111221221211122122111111111111111111111", "positions_angstrom": [[7.623, 4.431, 13.164], [4.351, 6.326, 8.924], [2.448, 8.462, 8.075], [2.838, 4.144, 6.235], [7.627, 9.33, 5.378], [5.653, 1.527, 7.825], [5.21, 0.707, 9.11], [7.677, 0.293, 6.072], [6.146, 0.677, 6.505], [2.047, 0.43, 15.022], [0.691, 10.046, 17.97], [3.962, 6.149, 10.49], [6.475, 0.488, 12.166], [7.079, 5.138, 6.178], [9.181, 0.884, 12.449], [1.261, 4.443, 6.485], [1.476, 5.957, 10.055], [0.442, 7.311, 6.426], [4.195, 9.923, 11.089], [1.574, 8.473, 6.692], [0.241, 3.421, 5.684], [9.214, 2.897, 6.0], [2.408, 5.979, 12.569], [8.537, 1.519, 5.341], [8.112, 7.9, 6.008], [5.745, 7.101, 8.766], [7.882, 7.853, 7.629], [10.353, 6.924, 7.877], [2.718, 6.753, 17.541], [0.186, 10.094, 10.854], [0.674, 8.57, 10.811], [9.982, 1.027, 11.036], [8.991, 6.212, 10.879], [7.748, 6.863, 10.124], [7.291, 6.694, 8.618], [4.309, 4.074, 6.914], [6.114, 5.047, 13.293], [7.671, 1.245, 12.988], [3.362, 9.729, 8.423], [4.557, 2.524, 7.226], [8.149, 4.062, 5.616], [8.451, 0.153, 7.49], [8.473, 1.536, 8.358], [1.634, 8.515, 12.175], [3.825, 0.169, 9.674], [7.405, 5.312, 7.769], [1.472, 8.443, 9.418], [3.285, 7.091, 7.99], [7.002, 2.208, 8.428], [9.685, 7.836, 5.573], [5.36, 9.795, 12.297], [1.757, 7.281, 13.349], [9.605, 5.201, 9.768], [8.483, 5.323, 12.084], [9.972, 1.464, 16.191], [2.906, 1.736, 15.583], [2.196, 2.247, 11.158], [8.937, 1.254, 9.855], [0.56, 2.22, 11.027], [4.376, 4.826, 8.348], [2.624, 5.415, 11.055], [7.48, 2.845, 12.749], [2.696, 3.806, 11.066], [0.365, 5.674, 8.904], [0.984, 4.418, 8.105], [2.768, 1.37, 9.879], [4.48, 9.922, 13.653], [9.368, 2.627, 7.598], [3.033, 3.15, 14.789], [7.318, 6.586, 5.443], [1.026, 5.926, 5.847], [5.529, 4.662, 5.988], [1.989, 9.943, 19.521], [4.261, 6.52, 21.84], [6.748, 1.274, 23.599], [4.261, 10.02, 21.842], [6.912, 3.073, 19.538], [6.791, 6.521, 21.642], [1.544, 6.516, 21.663], [0.404, 4.723, 20.057], [6.748, 4.772, 23.597], [3.949, 1.266, 23.66], [5.566, 1.377, 19.928], [9.188, 8.268, 23.663], [1.503, 4.767, 23.62], [6.748, 8.277, 23.592], [9.518, 3.013, 21.848], [0.414, 5.089, 16.23], [9.637, 1.397, 18.308], [6.849, 6.41, 19.569], [0.388, 1.259, 19.981], [8.175, 4.865, 19.575], [5.704, 4.733, 20.104], [6.79, 10.027, 21.638], [2.8, 6.518, 23.243], [8.189, 1.342, 19.746], [1.681, 6.444, 19.487], [4.332, 7.854, 18.054], [10.636, 1.265, 22.143], [6.381, 4.527, 16.664], [8.041, 10.018, 23.227], [2.918, 8.073, 19.684], [1.545, 10.018, 21.662], [4.926, 8.309, 16.175], [10.558, 6.536, 18.297], [2.8, 3.016, 23.242], [2.695, 2.324, 17.136], [10.633, 4.765, 22.145], [7.564, 7.173, 14.73], [8.041, 6.518, 23.23], [2.8, 10.018, 23.243], [9.518, 10.016, 21.846], [2.934, 1.352, 19.614], [2.633, 4.626, 18.86], [6.793, 3.016, 21.64], [1.692, 2.978, 19.588], [2.661, 1.533, 12.475], [5.729, 6.283, 17.912], [8.041, 3.015, 23.229], [3.948, 8.268, 23.659], [5.379, 4.77, 22.124], [9.38, 6.246, 15.23], [9.626, 4.674, 18.148], [1.545, 3.012, 21.661], [4.264, 3.019, 21.844], [9.852, 8.438, 18.224], [4.381, 1.34, 18.124], [3.595, 9.887, 18.062], [5.378, 8.271, 22.121], [5.381, 1.27, 22.123], [4.36, 1.015, 15.894], [1.504, 8.269, 23.62], [9.187, 4.765, 23.661], [0.302, 6.894, 13.902], [10.634, 8.268, 22.145], [5.54, 3.195, 17.947], [6.147, 0.406, 17.585], [9.811, 8.21, 16.154], [1.505, 1.269, 23.62], [9.191, 1.264, 23.662], [0.355, 3.055, 18.101], [9.518, 6.517, 21.851], [3.947, 4.769, 23.658], [5.594, 8.187, 19.813], [8.254, 3.015, 17.865], [3.629, 9.573, 15.47], [2.785, 7.931, 14.386], [4.681, 5.256, 15.665], [2.646, 10.234, 12.994], [5.995, 8.321, 12.392], [8.159, 7.987, 19.185], [10.016, 7.473, 11.109], [9.837, 10.258, 15.419], [6.358, 1.23, 15.788], [2.519, 4.79, 16.528], [8.706, 10.149, 17.673], [8.243, 5.565, 16.912], [8.561, 4.599, 14.458], [7.008, 10.042, 19.319], [7.716, 0.642, 14.503], [6.244, 3.11, 15.328], [4.819, 3.836, 14.208], [5.603, 7.27, 14.262], [0.441, 8.39, 19.993]]}, "run_times": ["melt and quench of 2 cells with the learned potential PET-MAD, 64 runs (164 atoms): 2,116 to 5,305 s each on 4 vCPUs (AMD EPYC, Intel Xeon).", "r²SCAN relaxation, 128 runs (164 atoms): 418 to 20,547 s each on 16 vCPUs (AMD EPYC, Intel Xeon).", "HSE06 single point, 4 runs (164 atoms): 503 to 865 s each on 16 vCPUs (AMD EPYC, Intel Xeon)."]}